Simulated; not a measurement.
{"formula": "Nb6RuIr", "space_group": "Pm-3", "property": "optical response and colour of a metal", "method": {"name": "r²SCAN", "program": "dft", "known_error": "In our tests on 21 metals, its reflectance near 633 nm missed the measured one by 4 percentage points in the median, but by 19 to 28 in copper, TiN and AuAl₂, and in an earlier test by 38 in VN."}, "notes": ["The spectrum is that of independent particles, without local fields or spin–orbit coupling. The free electrons' damping isn't calculated, but taken as 0.1 eV. The transitions between bands are smeared by 0.1 eV, and their lifetimes, which would smooth peaks and dips, are left out.", "A reflectance is a flat surface's at normal incidence, and the colour is that of its mirror reflection in daylight. They and ε are means over polarisations. The film is free-standing and has that mean ε, and the sunlight is AM1.5G. The sphere is far smaller than the wavelength, and a value for a range is a mean over photon energy.", "The lowest plasmon is taken as the first energy at which ε₁ rises through zero with an ε₂ under 2, or under 5 if that zero is sharp. The strongest peak of energy loss can lie far higher. Over 8 eV ε₁ often grazes zero, so the plasmon can be many eV wide, and another zero could have counted. Its energy hasn't been tested against measurement."], "structure": {"cell": {"a": 5.146}, "sites": [["Nb", "6f", 0.2493, 0, 0.5], ["Ru", "1a", 0, 0, 0], ["Ir", "1b", 0.5, 0.5, 0.5]], "relaxed_in": "r²SCAN", "starting_structure": "a calculated one from the Open Quantum Materials Database"}, "values": {"unscreened_plasma_energy_of_free_electrons_eV": 4.65, "lowest_plasmon_eV": 16.16, "interband_onset_eV": null, "reflectance_percent": {"450 nm": 63, "550 nm": 68, "633 nm": 65, "650 nm": 66}, "permittivity_at_633_nm": {"ε1": -4.5, "ε2": 38}, "interband_ε2": {"0.5 eV": 51, "0.75 eV": 76, "1 eV": 71, "1.25 eV": 49, "1.5 eV": 46, "2 eV": 37, "3 eV": 22, "5 eV": 15}, "plasmonic_quality_−ε1/ε2_at_633_nm": 0.12, "colour_CIELAB": {"L*": 85, "a*": -3, "b*": 2, "C*": 3}, "sunlight_absorbed_by_an_opaque_piece_percent": 33, "daylight_through_a_10_nm_film_percent": 10, "absorption_of_a_small_sphere_in_water_um2_per_um3": {"400 to 700 nm": 8.9, "700 to 1350 nm": 2.8}, "mean_interband_ε2_from_800_to_2500_nm": 60}, "ground_state": {"method": "r²SCAN", "program": "dft", "energy_above_hull_meV_per_atom": 0, "magnetic_order": "none"}, "notes_on_the_results": {"notes": ["The mean ε₁ first rises through zero at 0.54 eV, but with an ε₂ of 65 that is too damped to count as a plasmon. The lowest zero that is sharp, or has little loss, is the plasmon at 16.16 eV.", "Up to 8 eV, the mean ε₂ of the transitions between bands has local peaks of 82 at 0.8 eV and 15 at 5.0 eV. It is already over 1 at 0.3 eV, the lowest energy that is looked at, so no onset is given. A clear window, in which it stays under 1 just above the plasmon, is looked for only where the plasmon lies under 5 eV.", "The absorption of a small sphere of it in water has no strong, clear peak between 0.5 and 5 eV, but rises to 36 μm² per μm³ by 5 eV. The sphere's plasmon needs ε₁ near −3.5 and a small ε₂."]}, "run_times": {"this_property": ["r²SCAN single point with independent-particle optics (8 atoms, 432 k-points, 138 bands, k·p interpolation between the k-points): 61 s on 4 vCPUs (AMD EPYC)."]}}